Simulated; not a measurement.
{"formula": "Ni12Cu2Si7", "space_group": "P-6", "property": "plasma frequency and Fermi velocity", "method": {"name": "r²SCAN", "program": "The DFT code and BoltzTraP2 26.3.1", "known_error": "In our tests on 28 metals, its plasma frequencies missed the measured ones by 13% in the median and were mostly too high, most of all in the magnets Fe and FeSn, at 1.7 and 2.6 times the measured."}, "notes": ["BoltzTraP2 interpolated the bands from 2135 irreducible k-points. The sums over the Fermi surface are at 300 K, without spin–orbit coupling. The plasma frequency is Drude's, unscreened. All electrons are taken to have one mean free path λ, which isn't calculated. Correlations that make electrons heavier are left out."], "values": {"plasma_frequency_eV": 4.23, "rms_fermi_velocity_1e5_m_per_s": 4.79, "resistivity_times_mean_free_path_1e-16_ohm_m2": 13.9, "lowest_plasma_frequency_eV": 3.93, "highest_plasma_frequency_eV": 4.77, "resistivity_times_mean_free_path_along_best_axis_1e-16_ohm_m2": 9.81, "resistivity_times_mean_free_path_along_worst_axis_1e-16_ohm_m2": 17.5}, "structure": {"cell": {"a": 9.948, "c": 2.681}, "sites": [["Ni", "3j", 0.1275, 0.4202, 0], ["Ni", "3j", 0.4092, 0.2442, 0], ["Ni", "3k", 0.0475, 0.7992, 0.5], ["Ni", "3k", 0.5129, 0.0981, 0.5], ["Cu", "1a", 0, 0, 0], ["Cu", "1d", "1/3", "2/3", 0.5], ["Si", "1e", "2/3", "1/3", 0], ["Si", "3j", 0.0847, 0.625, 0], ["Si", "3k", 0.2482, 0.0416, 0.5]], "relaxed_in": "r²SCAN", "starting_structure": "a calculated one from the Alexandria database"}, "ground_state": {"method": "r²SCAN", "program": "dft", "energy_above_hull_meV_per_atom": 26, "magnetic_order": "none"}, "notes_on_the_results": {"notes": ["The plasma frequency is 3.93 eV in the ab plane and 4.77 along c, with a root mean square of 4.23. On their own k-mesh, these sums have 0.33 states per eV and atom at the Fermi level.", "The resistivity times λ is 17.5 × 10⁻¹⁶ Ω m² in the ab plane and 9.81 along c, with a harmonic mean of 13.9."]}, "run_times": {"this_property": ["r²SCAN single point with band energies, 13 runs (21 atoms, 240 k-points): from 19 s (bands at 45 k-points) to 4.1 min (bands at 534 k-points) on 16 vCPUs, summing to 22 min.", "BoltzTraP2, band interpolation and Boltzmann transport, 5 runs (21 atoms, 9 bands): from 5 s (45 irreducible k-points) to 41 s (2,135 irreducible k-points) on 4 vCPUs (AMD EPYC), summing to 66 s.", "Together these used 5.9 vCPU-hours."]}}